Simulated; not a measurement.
{"formula": "Sc4Ti2C3S3", "space_group": "C2/c", "property": "relaxed structure and formation energy", "method": {"name": "r²SCAN", "program": "dft", "known_error": "On compounds other than oxides and halides in our tests, it missed measured formation enthalpies by 0.06 eV per atom and volumes by 1.6% on average. Its competing phases and elements may have used any of our builds. Put on one zero, their energies agreed within 0.13 meV per atom in nine of ten, but about one magnetic run in fifty ended in another state."}, "notes": ["A learned potential took the relaxation's first steps, and DFT finished it. No distortion of lower symmetry was looked for, except any that an order of spins or orbitals brings, so the crystal may be unstable against one.", "The hull is built from a list of measured and predicted phases of these elements, in the same method. Most of those were relaxed by a learned potential and then loosely by DFT, which in a few left the potential's cell as it was.", "In our tests the cohesive energies of 22 transition metals missed by 0.4 eV per atom on average, and a compound carries its elements' errors in proportion.", "The states at the Fermi level are averaged over about 0.1 eV.", "A label such as Sc1 counts that element's sites, in the structure's order.", "Our list of phases has no other structure of this formula, so none was compared."], "structure": {"cell": {"a": 10.062, "b": 5.816, "c": 12.18, "beta": 105.95}, "sites": [["Sc", "8f", 0.119, 0.0803, 0.1059], ["Sc", "8f", 0.213, 0.0849, 0.394], ["Ti", "8f", 0.0539, 0.4156, 0.9068], ["C", "4c", 0.25, 0.25, 0], ["C", "8f", 0.0771, 0.2685, 0.5], ["S", "4e", 0, 0.903, 0.25], ["S", "8f", 0.1602, 0.4231, 0.2501]], "relaxed_in": "r²SCAN", "before_relaxation": {"source": "a calculated one from the Open Quantum Materials Database", "space_group": "C2/c", "cell": {"a": 10.042, "b": 5.804, "c": 12.22, "beta": 105.89}, "sites": [["Sc", "8f", 0.1189, 0.0807, 0.1059], ["Sc", "8f", 0.2131, 0.085, 0.394], ["Ti", "8f", 0.0539, 0.4155, 0.9068], ["C", "4c", 0.25, 0.25, 0], ["C", "8f", 0.0775, 0.2675, 0.5], ["S", "4e", 0, 0.9026, 0.25], ["S", "8f", 0.1598, 0.4239, 0.25]]}}, "values": {"formation_energy_eV_per_atom": -1.481, "energy_above_hull_meV_per_atom": 92, "cohesive_energy_eV_per_atom": 6.25, "band_gap_eV": 0.0, "states_at_fermi_level_per_eV_per_atom": 0.33, "unenhanced_sommerfeld_coefficient_mJ_per_K2_per_mol_of_atoms": 0.77, "density_g_per_cm3": 3.95, "volume_Å3_per_atom": 14.28, "magnetic_order": "none", "dimensions_of_bonding": 3, "is_polar": false, "nearest_neighbours_Å": {"Ti–C": 2.14, "Sc–C": 2.3, "Sc–S": 2.59}, "neighbours": {"Sc1 and Sc2": "3 C at 2.30 to 2.38 Å, 3 S at 2.59 to 2.61 Å, 4 Ti at 3.04 to 3.39 Å and 6 Sc at 3.13 to 3.39 Å [ScC₃S₃ octahedron, angles 82 to 96°]", "Ti": "3 C (2 at 2.14 and 1 at 2.21 Å), 3 S (2 at 2.61 and 1 at 2.63 Å), 1 Ti at 2.94 Å and 8 Sc at 3.04 to 3.39 Å [TiC₃S₃ octahedron, angles 76 to 99°]", "C1": "2 Ti at 2.21 Å and 4 Sc (2 at 2.30 and 2 at 2.31 Å)", "C2": "2 Ti at 2.14 Å and 4 Sc (2 at 2.31 and 2 at 2.38 Å)", "S1 and S2": "4 Sc at 2.59 to 2.61 Å and 2 Ti at 2.61 to 2.63 Å"}, "lowest_mixture_of_other_formulas": [{"formula": "TiC", "space_group": "Fm-3m", "share_of_atoms": 0.333, "formation_energy_eV_per_atom": -0.98, "structure_is_from": "the Materials Project"}, {"formula": "Sc6CS5", "space_group": "C2/m", "share_of_atoms": 0.333, "formation_energy_eV_per_atom": -1.96, "structure_is_from": "Alexandria"}, {"formula": "Sc3CS2", "space_group": "C2/m", "share_of_atoms": 0.333, "formation_energy_eV_per_atom": -1.777, "structure_is_by_analogy": true}], "energy_above_that_mixture_meV_per_atom": 92}, "notes_on_the_results": {"notes": ["Through its 3 C and 3 S, each Sc shares a face with 1 Sc, edges with 5 Sc and 4 Ti, and corners with 5 Sc (Sc–C/S–Sc 132 to 180°) and 4 Ti. Through its 3 C and 3 S, Ti shares a face with 1 Ti, edges with 8 Sc and 1 Ti, and corners with 8 Sc and 1 Ti (Ti–C–Ti 180°).", "The formation energy is relative to hcp Sc (ferromagnetic in r²SCAN, unlike the real metal; the moments lower that metal by about 40 meV per Sc atom), ω-Ti (lower in r²SCAN than its usual form), graphite and orthorhombic S₈.", "No lower state came from starting with parallel or opposed spins."]}, "run_times": {"relaxation_and_ground_state": ["The learned potential PET-MAD, first guess at the structure, which DFT may not use (24 atoms): 21 s on 4 vCPUs (AMD EPYC).", "r²SCAN single point (24 atoms, 30 k-points, spin-polarised): 66 s on 4 vCPUs (Intel Xeon).", "r²SCAN single point, 11 runs: from 10 s (24 atoms, 96 k-points, light settings) to 55 s (48 atoms, 50 k-points, spin-polarised, light settings) on 16 vCPUs (Intel Xeon), summing to 5.7 min.", "r²SCAN relaxation (24 atoms, 144 k-points, 5 steps): 27 s on 16 vCPUs (Intel Xeon).", "r²SCAN single point with band energies (24 atoms, 144 k-points, bands at 219 k-points): 65 s on 16 vCPUs (Intel Xeon).", "Together these used 2.0 vCPU-hours."]}}